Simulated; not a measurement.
{"formula": "Mg2Sb", "space_group": "C2/m", "property": "electric field gradients and quadrupole couplings", "method": {"name": "r²SCAN", "program": "dft", "known_error": "In our tests on 74 crystals, 83 quadrupole couplings of various elements lay typically 10% from the measured ones, and within 25% four times in five, though small ones can be far off."}, "notes": ["The gradients are for atoms at rest. Vzz is the tensor's principal value of largest size. A coupling is the size of eQVzz/h, for the isotope's tabulated quadrupole moment Q (Stone, IAEA, INDC(NDS)-0833, 2021). A site's number counts its element's sites in the structure's order.", "Spin–orbit coupling is left out, which can move the gradients at and beside Sb. In our tests it moved some heavy elements' by next to nothing, and Bi's in Bi₂Se₃ by over half."], "caution": "Some of these results are doubtful; see the notes after them.", "structure": {"cell": {"a": 6.273, "b": 6.281, "c": 7.313, "beta": 95.92}, "sites": [["Mg", "4g", 0, 0.2431, 0], ["Mg", "4i", 0.2739, 0, 0.333], ["Sb", "4i", 0.2424, 0, 0.7295]], "relaxed_in": "r²SCAN", "starting_structure": "a calculated one from the Alexandria database"}, "values": {"sites": {"Mg1": {"Vzz_1e21_V_per_m2": 0.61, "asymmetry": 0.39, "isotope": "25Mg", "quadrupole_coupling_size_MHz": 2.92, "highest_NQR_line_MHz": 0.85}, "Mg2": {"Vzz_1e21_V_per_m2": -1.07, "asymmetry": 0.14, "isotope": "25Mg", "quadrupole_coupling_size_MHz": 5.17, "highest_NQR_line_MHz": 1.54}, "Sb": {"Vzz_1e21_V_per_m2": -4.17, "asymmetry": 0.79, "Vzz_axis": "at 35° to its shortest bond (to Mg)", "isotope": "121Sb", "quadrupole_coupling_size_MHz": 54.7, "highest_NQR_line_MHz": 15.0}}}, "ground_state": {"method": "r²SCAN", "program": "dft", "energy_above_hull_meV_per_atom": 140, "magnetic_order": "none"}, "notes_on_the_results": {"notes": ["By Löwdin's projections, Sb's p orbital along the axis of Vzz holds 1.59 electrons, and the two across it 1.57 each on average. These counts move charge from anions to cations, so they compare only between sites with like neighbours, and to about 0.03 electron. In our tests an imbalance of under 0.2 electron followed the gradient poorly.", "At Mg1 and Mg2, a coarser mesh of k-points may change the gradient by up to a quarter, or by 0.04 × 10²¹ V/m² where it is small.", "The remaining notes are on the crystal's structure and ground state.", "Another structure of this formula, one built by analogy in space group I4/mmm, lies 64 meV per atom below the crystal."]}, "run_times": {"this_property": ["r²SCAN single point with electric field gradients, 2 runs (6 atoms): 15 s (1,372 k-points) and 25 s (2,888 k-points) on 16 vCPUs (Intel Xeon).", "r²SCAN single point (6 atoms, 605 k-points): 43 s on 4 vCPUs (Intel Xeon).", "Together these used 14 vCPU-minutes."]}}